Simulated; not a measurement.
{"formula": "IrIn6Bi2", "space_group": "Amm2", "property": "plasma frequency and Fermi velocity", "method": {"name": "r²SCAN+rVV10", "program": "The DFT code and BoltzTraP2 26.3.1", "known_error": "In our tests on 28 metals, its plasma frequencies missed the measured ones by 13% in the median and were mostly too high, most of all in the magnets Fe and FeSn, at 1.7 and 2.6 times the measured."}, "notes": ["BoltzTraP2 interpolated the bands from 1054 irreducible k-points. The sums over the Fermi surface are at 300 K, without spin–orbit coupling. The plasma frequency is Drude's, unscreened. All electrons are taken to have one mean free path λ, which isn't calculated. Correlations that make electrons heavier are left out."], "structure": {"cell": {"a": 4.166, "b": 15.318, "c": 7.149}, "sites": [["Ir", "2a", 0, 0, 0], ["In", "2a", 0, 0, 0.3915], ["In", "2b", 0.5, 0, 0.7177], ["In", "4d", 0, 0.1618, 0.8146], ["In", "4e", 0.5, 0.1039, 0.1228], ["Bi", "4e", 0.5, 0.1977, 0.4937]], "relaxed_in": "r²SCAN+rVV10", "starting_structure": "a calculated one from the Alexandria database"}, "values": {"plasma_frequency_eV": 4.26, "rms_fermi_velocity_1e5_m_per_s": 6.45, "resistivity_times_mean_free_path_1e-16_ohm_m2": 19.2, "lowest_plasma_frequency_eV": 2.88, "highest_plasma_frequency_eV": 5.25, "resistivity_times_mean_free_path_along_best_axis_1e-16_ohm_m2": 14.0, "resistivity_times_mean_free_path_along_worst_axis_1e-16_ohm_m2": 34.9}, "ground_state": {"method": "r²SCAN+rVV10", "program": "dft", "energy_above_hull_meV_per_atom": 54, "magnetic_order": "none"}, "notes_on_the_results": {"notes": ["The plasma frequency is 5.25 eV along a, 4.31 along c and 2.88 along b, with a root mean square of 4.26. On their own k-mesh, these sums have 0.42 states per eV and atom at the Fermi level.", "The resistivity times λ is 14.0 × 10⁻¹⁶ Ω m² along a, 17.7 along c and 34.9 along b, with a harmonic mean of 19.2."]}, "run_times": {"this_property": ["r²SCAN+rVV10 single point with band energies, 7 runs (9 atoms, 224 k-points): from 13 s (bands at 65 k-points) to 58 s (bands at 1,054 k-points) on 16 vCPUs (AMD EPYC), summing to 3.8 min.", "BoltzTraP2, band interpolation and Boltzmann transport, 4 runs (9 atoms): from 5 s (6 bands, 65 irreducible k-points) to 12 s (7 bands, 1,054 irreducible k-points) on 4 vCPUs (AMD EPYC), summing to 32 s.", "Together these used 62 vCPU-minutes."]}}